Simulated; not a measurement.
{"formula": "Y4MgMn3O12", "space_group": "P-1", "property": "magnetocrystalline anisotropy and orbital moments", "method": {"name": "r²SCAN with spin–orbit coupling, in the projected form, by second variation, without the spins' canting", "program": "dft", "known_error": "Our tests hardly cover such a crystal, and so don't give its error. r²SCAN has no unique form for spins that can tilt. On 60 random magnets with small cells, in the DFT code but with older PAW data and coarser k-meshes, the spin–orbit part in its multicollinear form, which we trust less, differed from the projected form's by a median of 21%, and had the other sign for 6."}, "notes": ["The anisotropy field is 2K/M, the magnetic hardness is √(K/μ₀M²), and the bound on the energy product is for a coercivity as large as that field.", "The anisotropy is for 0 K, and includes the dipolar energy. We haven't tested the orbital moments against measurements.", "An element's sites are numbered as they come in the structure.", "The remaining notes are on the crystal's structure and ground state.", "In our tests on oxides, the gap in r²SCAN with a U missed measured ones by 0.5 eV on average, and was about as often too wide as too narrow.", "r²SCAN+U can choose the wrong magnetic order, or give one to a crystal that really has none."], "caution": "Some of these results are doubtful; see the notes after them.", "structure": {"cell": {"a": 5.25, "b": 5.606, "c": 7.553, "alpha": 89.69, "beta": 89.55, "gamma": 89.34}, "sites": [["Y", "2i", 0.0211, 0.5743, 0.7534], ["Y", "2i", 0.4849, 0.0699, 0.7498], ["Mg", "1a", 0, 0, 0], ["Mn", "1b", 0, 0, 0.5], ["Mn", "1e", 0.5, 0.5, 0], ["Mn", "1h", 0.5, 0.5, 0.5], ["O", "2i", 0.1041, 0.0348, 0.2568], ["O", "2i", 0.2071, 0.3199, 0.5574], ["O", "2i", 0.2068, 0.3135, 0.9474], ["O", "2i", 0.3039, 0.8123, 0.5528], ["O", "2i", 0.3176, 0.7907, 0.9418], ["O", "2i", 0.3871, 0.5386, 0.2404]], "relaxed_in": "r²SCAN+U (U = 1.7 eV on Mn)", "starting_structure": "a guess, made by putting other elements into another crystal's structure, and relaxing or resizing it with learned potentials"}, "values": {"anisotropy_constant_MJ_per_m3": 0.22, "anisotropy_energy_meV_per_magnetic_atom": 0.1, "easy_axis": "[0.23 1 0.54]", "hard_axis": "[1 0.13 −0.35]", "direction_is_clear_of_the_known_error": null, "anisotropy_field_T": 0.98, "magnetic_hardness_parameter": 0.92, "bound_on_the_energy_product_kJ_per_m3": 66, "spin_magnetisation_T": 0.58, "orbital_moments_μB": {"spins along [0.23 1 0.54]": {"Mn1": -0.015, "Mn2": -0.014, "Mn3": -0.011, "O2": 0.001}, "spins along [−0.76 1 −0.84]": {"Mn1": -0.005, "Mn2": -0.013, "Mn3": -0.014, "O2": 0.002}}}, "ground_state": {"method": "r²SCAN+U", "program": "dft", "energy_above_hull_meV_per_atom": 8, "magnetic_order": "ferromagnetic"}, "notes_on_the_results": {"notes": ["These values may be far off, even in sign, since it is an insulator whose Mn has 4 of one spin's d orbitals, and none of the other's, over 80% full.", "Spin–orbit coupling is added to the collinear state by second variation. In r²SCAN the spin moments within atomic spheres are Mn1 3.23, Mn2 2.63, Mn3 3.26, O2 0.06, O4 0.04, O6 0.04 μB. This calculation leaves out the U, so its moments and gap differ from the ground state's. Without spin–orbit coupling, and on a rough k-mesh, the gap is about 0.3 eV.", "The easiest direction comes out as [0.23 1 0.54]. Spins along [−0.76 1 −0.84] cost 0.104 meV per magnetic atom more, and along [1 0.13 −0.35], the hardest, 0.198. The barrier between the first two is K = 0.225 MJ/m³, to within about 0.001 from the k-points and their smearing. In our tests on insulators semilocal functionals have missed by as much as this K, so which direction is easiest is in some doubt.", "In meV per magnetic atom, the energy along [−0.76 1 −0.84] less that along [0.23 1 0.54] is made of +0.103 from spin–orbit coupling in second variation and +0.001 from the dipolar fields between the atoms (without a sample's shape). Half the change in each element's spin–orbit energy is Y −0.001, Mg +0.000, Mn +0.107, O −0.002. That splits what two elements cause together equally between them, and would add up to the first part if second order were exact.", "Orbital moments are means over a site's atoms, projected on orthogonalised (Löwdin) atomic orbitals, in second variation, and positive where parallel to the atom's spin.", "The dipolar part is summed over the spin density of the run without spin–orbit coupling. It leaves out each atom's field on itself, taking an atom to be all the points that lie nearest to it. With touching spheres as the atoms, it would be +0.004 meV per magnetic atom, in place of +0.001.", "In its projected form, r²SCAN sees the spin density only along the direction that is being tested, so a tilt of the spins away from that direction has no exchange field. Symmetry lets the spins cant when they lie along some of these directions. The projected form leaves out the energy of that canting, which can exceed the whole anisotropy, and reverse its sign. Second variation in the multicollinear form, which includes canting but can also give an ion a false anisotropy, above all one of spin ½, would make the whole energy along [−0.76 1 −0.84] less that along [0.23 1 0.54] +0.128 meV per magnetic atom, in place of +0.104.", "The finest k-mesh has 600 points, with a smearing of 0.05 eV. The directions are compared by their free energies at that smearing. The PAW data and the cutoff, of 594 eV, are the defaults of the DFT code.", "The remaining notes are on the crystal's structure and ground state.", "The gap depends on the magnetic order: on the k-points of the final runs in r²SCAN+U, an order with opposed spins at +9.7 meV per Mn has a gap about 0.3 eV wider than the given order's."]}, "run_times": {"this_property": ["r²SCAN single point (20 atoms, 75 k-points, spin-polarised): 19 s on 8 vCPUs (Intel Xeon).", "NumPy and SciPy, dipolar sum over the spin density: 8 s on 8 vCPUs (Intel Xeon).", "r²SCAN single point with force-theorem magnetic anisotropy, continued from the converged state, 2 runs (20 atoms, 75 k-points, 600-point k-mesh for the non-self-consistent bands, spin-polarised): 3.5 to 4.8 min each on 8 vCPUs (Intel Xeon).", "Together these used 70 vCPU-minutes."]}}